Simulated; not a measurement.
{"formula": "La2Cu2O5", "space_group": "Pbam", "property": "infrared spectrum", "method": {"name": "PBEsol+U (U = 7 eV on Cu), from the harmonic vibrations at Γ and the Born charges", "program": "dft", "known_error": "In our tests of r²SCAN on 200 measured infrared and Raman lines of 41 crystals, half of the frequencies were within 1.6% and nine in ten within 7%, soft ones worst, but no intensity was compared with a measurement; none of those tests was in PBEsol+U."}, "notes": ["By symmetry, the optical modes are 8Ag + 8B1g + 4B2g + 4B3g, seen in Raman spectra alone; 4B1u + 9B2u + 9B3u, seen in infrared spectra alone; and 5Au, seen in neither.", "The lines are at their harmonic, transverse frequencies. Stability away from Γ wasn't calculated. Only some are described one by one, mostly the strongest. Intensities are areas, averaged over directions and for a mole of the formula as it's written. A relative one has the largest as 100, and is null where symmetry forbids the line. Brackets give the direction of the field that is absorbed. Only the main shares of the kinetic energy are given. A line with no motion named may still stretch bonds.", "The remaining notes are on the crystal's structure and ground state.", "r²SCAN can choose the wrong magnetic order, or give one to a crystal that really has none."], "caution": "Some of these results are doubtful; see the notes after them.", "structure": {"cell": {"a": 5.472, "b": 10.504, "c": 3.883}, "sites": [["La", "4g", 0.193, 0.1382, 0], ["Cu", "4h", 0.2056, 0.3945, 0.5], ["O", "2b", 0, 0, 0.5], ["O", "4g", 0.2135, 0.3964, 0], ["O", "4h", 0.0768, 0.7113, 0.5]], "relaxed_in": "r²SCAN", "starting_structure": "a measured one from the Crystallography Open Database"}, "values": {"infrared_active_lines": 22, "strongest_line_cm-1": 602, "its_intensity_km_per_mol": 814, "total_intensity_km_per_mol": 6806, "highest_polar_longitudinal_frequency_cm-1": 645, "lines": [{"frequency_cm-1": 54, "symmetry": "Au", "relative_intensity": null, "raman_active": false, "kinetic_energy": "La 80%"}, {"frequency_cm-1": 138, "symmetry": "B2u (∥ b)", "relative_intensity": 72, "raman_active": false, "kinetic_energy": "La 40%, Cu 34%, O 26%"}, {"frequency_cm-1": 157, "symmetry": "B1u (∥ c)", "relative_intensity": 57, "raman_active": false, "kinetic_energy": "La 42%, Cu 41%, O 17%"}, {"frequency_cm-1": 226, "symmetry": "B2u (∥ b)", "relative_intensity": 92, "raman_active": false, "kinetic_energy": "O 75%, Cu 24%"}, {"frequency_cm-1": 257, "symmetry": "B3u (∥ a)", "relative_intensity": 55, "raman_active": false, "kinetic_energy": "O 89%"}, {"frequency_cm-1": 286, "symmetry": "B3u (∥ a)", "relative_intensity": 55, "raman_active": false, "kinetic_energy": "O 79%, Cu 21%"}, {"frequency_cm-1": 314, "symmetry": "B1u (∥ c)", "relative_intensity": 76, "raman_active": false, "kinetic_energy": "O 86%"}, {"frequency_cm-1": 323, "symmetry": "B1u (∥ c)", "relative_intensity": 97, "raman_active": false, "kinetic_energy": "O 93%"}, {"frequency_cm-1": 569, "symmetry": "B3u (∥ a)", "relative_intensity": 39, "raman_active": false, "kinetic_energy": "O 87%", "motion": "stretches Cu–O"}, {"frequency_cm-1": 602, "symmetry": "B1u (∥ c)", "relative_intensity": 100, "raman_active": false, "kinetic_energy": "O 87%", "motion": "stretches Cu–O"}], "all_absorbing_lines_cm-1": [93, 124, 125, 138, 157, 158, 164, 189, 199, 226, 257, 286, 291, 314, 323, 375, 378, 471, 537, 556, 569, 602], "their_relative_intensities": [2, 15, 19, 72, 57, 5, 28, 15, 0, 92, 55, 55, 31, 76, 97, 3, 27, 18, 9, 20, 39, 100]}, "ground_state": {"method": "r²SCAN", "program": "dft", "energy_above_hull_meV_per_atom": 13, "magnetic_order": "antiferromagnetic"}, "notes_on_the_results": {"notes": ["Perturbation theory here doesn't take r²SCAN with spin, so the crystal was relaxed again in PBEsol+U, with a U of 7 eV on Cu. These results are for that crystal, and the structure that is given is the one from which it began. The new cell is 1.0% smaller, and its gap on the k-mesh is 1.20 eV.", "The second strongest line, at 323 cm⁻¹, is 97% as strong as the strongest, so a small error could make them change places.", "The Born charges, as means over directions and each element's atoms, are 4.34 for La, 1.81 for Cu and −2.46 for O.", "The remaining notes are on the crystal's structure and ground state.", "Without a U, the gap in r²SCAN of a compound with moments on an open d shell can be several times too narrow."]}, "run_times": {"this_property": ["PBEsol+U single point, 2 runs (36 atoms, 24 k-points, spin-polarised): 21 to 31 s each on 4 vCPUs (AMD EPYC).", "PBEsol+U single point (36 atoms, 90 k-points, spin-polarised): 48 s on 16 vCPUs (AMD EPYC).", "PBEsol+U search for the lowest filling of the orbitals (36 atoms, 8 k-points, spin-polarised, light settings): 9 s on 4 vCPUs (AMD EPYC).", "PBEsol+U relaxation (36 atoms, 24 k-points, spin-polarised, 9 steps): 83 s on 16 vCPUs (AMD EPYC).", "PBEsol+U single point with band energies, 3 runs (36 atoms, 90 k-points, spin-polarised): from 35 s (bands at 43 k-points) to 1.8 min (bands at 58 k-points) on 16 vCPUs, summing to 3.1 min.", "PBEsol+U DFPT Γ-point phonons, permittivity and Born charges with their ground state (36 atoms, 48 k-points, 192-point k-mesh for the field's response in a reduced basis, spin-polarised): 42 min on 32 vCPUs (AMD EPYC).", "Together these used 24 vCPU-hours."]}}